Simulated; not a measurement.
{"step": "SiH2OC(CF3)(CHC(CF3)(O))* → SiHOC(CF3)(CHC(CF3)(O))* + H*", "face": "Ir(100)", "about": "Part of a network of reactions for the thermal atomic layer deposition of Ir on itself. The slab was cut from the crystal at rev-vdW-DF2's lattice (a = 3.859 Å), and is 7.7 Å thick, with its lowest 60% of atoms held. In rev-vdW-DF2 its surface energy is 22% above that of the lowest face that was tried, (111). In rev-vdW-DF2's tests of this slab with Cl, CO and an adatom, a finer k-mesh than the energies' moved an energy of adsorption by up to 0.009 eV (0.5%), a wider cell (where the site was the same) by 0.02 eV (0.9%), and more held layers by 0.06 eV (3.3%), where the percentages are of those energies' mean size. This face is as it was cut. A real clean Ir(100) takes on a denser, nearly hexagonal top layer, which many adsorbates undo, and which wasn't calculated.", "method": "Plane-wave PAW DFT in our DFT code. rev-vdW-DF2 made the structures and vibrations, from starts that learned potentials proposed, and r²SCAN+rVV10, optB88-vdW and RPBE are single points on those structures. optB88-vdW is close kin to rev-vdW-DF2, so their agreement shows little, and RPBE has no dispersion, so it binds large fragments too weakly. A star marks what is adsorbed. Each fragment is alone in its cell on a clean face, where a film that grows is crowded and rough. Energies are electronic, with no zero-point energy unless they say so. The slab is Ir125, with its lowest 75 atoms held, in a cell of 1.86 nm² by 25 Å, with a dipole correction. Its k-mesh is 2×2 shifted for structures and 3×3 shifted for energies, which are extrapolated from a Gaussian smearing of 0.2 eV. Each energy had a search for lower electronic states. rev-vdW-DF2's also tested for a magnet, and the other methods have spin only where it found one. Wavenumbers are with the slab held still, so by the reduced mass the stretch of a bond to one of its atoms is too low, by up to about half where that atom is much the lighter. Reactants and products are each at their lowest found, and apart, from runs that aren't among those timed here. Atoms count as bonded within 1.22 times the sum of their covalent radii plus 0.1 Å, and hollows of different stacking aren't told apart.", "search": "The learned potential PET-MAD began 18 scans and 40 guesses with the bonds half made, and refined the lowest, which it also tried at 24 other places. Another learned potential climbed from 32 copies of the lowest tops. DFT tried 3 of the lowest paths, and a lower one may exist. Moves between sites and conformers are taken to be faster than the step. One calculator jumped between all these structures, which is the likely cause of any warning on its trajectory's energy.", "known_errors": ["Against 15 barriers of small molecules on Ru, Rh, Ir and NiAl, derived from measurements (three are those of functionals that match molecular beams, one of them RPBE), the mean absolute error was 0.41 eV (46% of the mean size) in rev-vdW-DF2, 0.50 (55%) in r²SCAN+rVV10, 0.35 (39%) in optB88-vdW and 0.16 (18%) in RPBE. On average rev-vdW-DF2 put the 7 from the gas 0.56 eV (77%) too low, the 5 splittings on the surface 0.29 eV (31%) too low and the 3 recombinations 0.28 eV (22%) too high. In rev-vdW-DF2, 29 differences between them of over 0.2 eV (0.87 on average) were 58% off, and 86% had the right sign. So rev-vdW-DF2 missed our pass mark (0.2 eV and 25%, with differences under 50% off and 85% right in sign). RPBE met it. Trends between faces are barely tested. No measured case had a halogen, a precursor or a large ligand, or was on Mo or a silicide.", "A random 162 steps were searched again on PET-MAD alone, about three times as hard and from another seed. In rev-vdW-DF2 its top was over 0.1 eV lower (about 14% of a typical barrier) in 24, and that much higher in 11. Only 10 of the lower ones were converged saddles that lead to the products, and those were at most 0.5 eV lower.", "As a test of the program alone, VASP made r²SCAN+rVV10 single points on the same structures for 1099 steps of smaller fragments without spin. Its barriers differed from our DFT code's by a mean 0.004 eV (0.6% of their mean size), and by at most 0.03."], "outcome": "In DFT a rough band between a minimum of the reactants and one of the products showed no saddle above both, so the top is the highest minimum on it.", "top_above_the_reactants_eV": {"rev-vdW-DF2": 0.22, "r²SCAN+rVV10": 0.23, "optB88-vdW": 0.17, "RPBE": 0.19, "range": "0.06 eV, 30% of their mean size (0.06 eV without RPBE)"}, "reaction_energy_eV": {"rev-vdW-DF2": -1.11, "r²SCAN+rVV10": -1.25, "optB88-vdW": -1.03, "RPBE": -1.11, "range": "0.22 eV, 20% of their mean size (0.22 eV without RPBE)", "signs": "agree"}, "rates": {"about": "By transition-state theory, at kT/h over the highest in free energy of the top and the two sides, with no tunnelling, diffusion or count of equivalent paths. Where two fragments meet, a constant is per site, and is to be multiplied by both coverages. The adsorbate's atoms vibrate harmonically on a rigid slab, with imaginary modes and those under 50 cm⁻¹ raised to that, which understates the entropy of what is loosely bound.", "°C": [200, 300, 400], "forward": {"rev-vdW-DF2_zero_point_change_to_the_top_eV": 0.0, "rev-vdW-DF2_prefactor_over_the_top_at_300_°C_per_s": "1.9e+13", "log10_rate_constant_per_s": {"rev-vdW-DF2": [10.9, 11.4, 11.7], "r²SCAN+rVV10": [10.8, 11.3, 11.6], "optB88-vdW": [11.5, 11.8, 12.1], "RPBE": [11.2, 11.6, 11.9], "range": [0.7, 0.5, 0.5], "range_without_RPBE": [0.7, 0.5, 0.5]}}, "backward": {"rev-vdW-DF2_zero_point_change_to_the_top_eV": 0.05, "rev-vdW-DF2_prefactor_over_the_top_at_300_°C_per_s": "2.1e+13", "log10_rate_constant_per_s": {"rev-vdW-DF2": [-1.5, 1.2, 3.1], "r²SCAN+rVV10": [-3.1, -0.1, 1.9], "optB88-vdW": [0.0, 2.4, 4.1], "RPBE": [-1.2, 1.4, 3.2], "range": [3.1, 2.5, 2.2], "range_without_RPBE": [3.1, 2.5, 2.2]}}}, "in_rev-vdW-DF2": {"apart": {"SiH2OC(CF3)(CHC(CF3)(O))*": "O to 1 Ir; C to 1 Ir (×2); C to 2 Ir; Si to 2 Ir", "H*": "H to 2 Ir", "SiHOC(CF3)(CHC(CF3)(O))*": "O to 1 Ir; C to 1 Ir (×2); C to 2 Ir; Si to 2 Ir"}, "along_the_path": {"before": {"eV_against_the_top_on_the_structures_mesh": 0.0, "parting_Si7–H9_Å": 1.49, "bonded": "O to 1 Ir; C to 1 Ir (×3); Si to 1 Ir"}, "top": {"eV_against_the_top_on_the_structures_mesh": 0.0, "parting_Si7–H9_Å": 1.49, "bonded": "O to 1 Ir; C to 1 Ir (×3); Si to 1 Ir"}, "after": {"eV_against_the_top_on_the_structures_mesh": -1.34, "parting_Si7–H9_Å": 3.02, "bonded": "O to 1 Ir; C to 1 Ir (×2); C to 2 Ir; Si to 2 Ir; H to 2 Ir"}}, "at_the_top": {"bonds_to_the_slab_Å": {"O1–Ir(s)": [2.01], "C2–Ir(s)": [2.18], "C3–Ir(s)": [2.23], "C5–Ir(s)": [2.14], "Si7–Ir(s)": [2.36]}, "own_bonds_Å": {"O1–C2": 1.35, "C2–C3": 1.46, "C3–C5": 1.5, "C5–O6": 1.39, "O6–Si7": 1.7, "Si7–H8": 1.5, "Si7–H9": 1.49, "C5–C10": 1.55, "C10–F11": 1.35, "C10–F12": 1.36, "C10–F13": 1.34, "C2–C14": 1.54, "C14–F15": 1.35, "C14–F16": 1.35, "C14–F17": 1.35}, "bader_charge_e": -0.18, "bader_charges_e": {"O1": -0.95, "C2": 0.56, "C3": -0.1, "C5": 0.48, "O6": -1.29, "Si7": 2.54, "C10": 1.76, "F11": -0.61, "F12": -0.63, "F13": -0.63, "C14": 1.76, "F15": -0.61, "F16": -0.64, "F17": -0.64}, "work_function_eV": {"clean": 5.81, "with_it": 5.92}, "d_band_centre_of_the_bonded_atoms_when_clean_eV": -2.03, "largest_move_of_a_slab_atom_Å": 0.2, "wavenumbers_cm-1": "38 49 57 62 70 80 91 110 146 194 212 214 246 283 303 309 329 381 394 421 458 473 490 516 533 547 599 646 666 691 702 740 756 778 826 892 916 968 1050 1068 1073 1085 1108 1113 1174 1200 1258 1362 2079 2157 3028", "structure_Å": "O1 0.00 0.00 2.01; C2 -0.19 1.33 2.14; C3 0.87 2.33 2.15; H4 0.54 3.27 2.60; C5 2.36 2.21 2.21; O6 2.96 3.31 2.80; Si7 2.76 4.94 2.36; H8 1.49 5.42 3.00; H9 3.92 5.60 3.03; C10 2.93 1.04 3.05; F11 2.46 1.12 4.31; F12 2.59 -0.21 2.60; F13 4.27 1.08 3.10; C14 -1.34 1.62 3.13; F15 -0.93 1.26 4.37; F16 -2.45 0.90 2.85; F17 -1.68 2.93 3.17; Ir(s) -0.11 -0.52 0.08; Ir(s) -0.17 2.28 0.18; Ir(s) 2.64 2.21 0.09; Ir(s) 2.63 4.99 0.01"}}, "notes": ["Whatever has over nine atoms other than H is in a wider cell than the rest. Each energy is taken against its own cell's clean slab.", "Another path has a saddle in rev-vdW-DF2, at +0.09 eV from this top."], "run_times": ["a search for a fragment's poses with the learned potential PET-MAD (142 atoms): 1,823 s on 16 vCPUs (Intel Xeon).", "a search for a step's saddles with the learned potential PET-MAD (142 atoms): 2,340 s on 16 vCPUs (Intel Xeon).", "rev-vdW-DF2 search for a saddle and its ends in our DFT code, with the learned potential PET-MAD choosing the steps, 2 runs (142 atoms): 3,739 to 3,897 s each on 16 vCPUs (AMD EPYC, Intel Xeon).", "rev-vdW-DF2 relaxation of a slab in our DFT code (125 atoms): 186 s on 16 vCPUs (Intel Xeon).", "a run of our DFT code that needed more memory, 2 runs (125 to 142 atoms): 450 to 760 s each on 16 vCPUs (Intel Xeon).", "rev-vdW-DF2 single point on a slab in our DFT code, with a search for lower electronic states, 2 runs (125 to 142 atoms): 522 to 863 s each on 32 vCPUs (AMD EPYC, Intel Xeon).", "r²SCAN+rVV10 single point on a slab in our DFT code, with a search for lower electronic states, 2 runs (125 to 142 atoms): 405 to 486 s each on 16 vCPUs (AMD EPYC).", "optB88-vdW single point on a slab in our DFT code, with a search for lower electronic states, 2 runs (125 to 142 atoms): 155 to 182 s each on 16 vCPUs (AMD EPYC).", "RPBE single point on a slab in our DFT code, with a search for lower electronic states, 2 runs (125 to 142 atoms): 183 to 231 s each on 16 vCPUs (AMD EPYC, Intel Xeon).", "rev-vdW-DF2 single point on a slab in our DFT code, with a search for lower electronic states (125 atoms): 291 s on 16 vCPUs (Intel Xeon).", "searches for saddles and their ends with a learned potential, and not DFT (142 atoms): 11 s on one shared H100.", "rev-vdW-DF2 force constants of an adsorbate by finite differences in our DFT code, 3 runs (142 atoms): 1,529 to 4,195 s each on 16 vCPUs (AMD EPYC, Intel Xeon)."]}